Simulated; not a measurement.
{"formula": "Sr2Ni3CuSi2", "space_group": "P3m1", "property": "Bader charges", "method": {"name": "r²SCAN, with Bader's analysis of the density", "program": "our DFT code", "known_error": "In our tests on over 100 crystals, our DFT code's and VASP's mean charges of an element differed by 0.01 e in the median, and by about 0.3 e at most, in perchlorates, where our DFT code's match a calculation with all the electrons."}, "notes": ["Sites are numbered by element in the order of the structure's list, and are given only where an element's atoms differ by 0.05 e or more.", "A Bader charge is not an oxidation state: in a salt it's usually smaller, and in an alloy it also counts how the atoms share the space.", "Our own script averages the atoms' charges, and gives any maximum of the density on a bond between two like atoms of a non-metal or metalloid to those atoms.", "Electrons between the atoms, as in an electride, count as an atom's unless the density has a maximum there."], "values": {"mean_charges_e": {"Sr": 1.35, "Ni": -0.6, "Cu": -0.41, "Si": -0.24}, "charges_of_unlike_sites_e": {"Ni1": -0.57, "Ni2": -0.63, "Ni3": -0.59}, "mean_basin_volumes_Å3": {"Sr": 20.1, "Ni": 17.1, "Cu": 16.9, "Si": 20.1}}, "structure": {"cell": {"a": 4.034, "c": 10.536}, "sites": [["Sr", "1a", 0, 0, 0], ["Sr", "1b", "1/3", "2/3", 0.4933], ["Ni", "1a", 0, 0, 0.2774], ["Ni", "1a", 0, 0, 0.716], ["Ni", "1b", "1/3", "2/3", 0.211], ["Cu", "1b", "1/3", "2/3", 0.782], ["Si", "1c", "2/3", "1/3", 0.2446], ["Si", "1c", "2/3", "1/3", 0.7347]], "relaxed_in": "r²SCAN", "starting_structure": "a calculated one from the Open Quantum Materials Database"}, "ground_state": {"method": "r²SCAN", "program": "our DFT code", "energy_above_hull_meV_per_atom": 8, "magnetic_order": "none"}, "run_times": {"this_property": ["Our DFT code, r²SCAN single point with Bader charges (8 atoms, 576 k-points): 37 s on 4 vCPUs (AMD EPYC)."]}}